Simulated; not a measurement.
{"formula": "BaNbO2N", "space_group": "P4mm", "property": "effective masses", "method": {"name": "r²SCAN without spin–orbit coupling or phonons, as the bare bands' conductivity masses, averaged over each edge's carriers at 300 K", "program": "The DFT code and BoltzTraP2 26.3.1", "known_error": "In our tests against HSE06 with spin–orbit coupling, r²SCAN's mean masses were 8% off for the electrons of 12 semiconductors and 13% off for the holes of nine, which were mostly too light."}, "notes": ["A carrier's mass is the harmonic mean over directions.", "The distance to the next band is the least at one k-point, among the states within 0.1 eV of the edge.", "Coordinates of k are in the reciprocal axes of the conventional cell.", "The remaining notes are on the crystal's structure and ground state.", "The gap in r²SCAN is typically 20 to 30% too narrow, by our tests."], "caution": "Some of these results are doubtful; see the notes after them.", "values": {"electron_mass_mₑ": 0.58, "electron_masses_by_direction_mₑ": {"in the ab plane": 0.4, "along c": 9.4}, "electron_density_of_states_mass_mₑ": 1.1, "effective_density_of_conduction_states_at_300_K_per_cm3": 2.8e+19, "conduction_bottom_at": "Γ", "distance_to_the_next_conduction_band_eV": 1.86, "hole_mass_mₑ": 0.78, "hole_masses_by_direction_mₑ": {"in the ab plane": 6.0, "along c": 0.28}, "hole_density_of_states_mass_mₑ": 8.0, "effective_density_of_valence_states_at_300_K_per_cm3": 5.7e+20, "valence_top_at": "near k = (0.43, 0.24, 0)", "distance_to_the_next_valence_band_eV": 0.0}, "structure": {"cell": {"a": 4.051, "c": 4.468}, "sites": [["Ba", "1a", 0, 0, 0], ["Nb", "1b", 0.5, 0.5, 0.4876], ["O", "2c", 0.5, 0, 0.5597], ["N", "1b", 0.5, 0.5, 0.0855]], "relaxed_in": "r²SCAN", "starting_structure": "a calculated one from the Open Quantum Materials Database"}, "ground_state": {"method": "r²SCAN", "program": "dft", "energy_above_hull_meV_per_atom": 25, "magnetic_order": "none"}, "notes_on_the_results": {"notes": ["HSE06 puts the valence top at A, so the holes' masses may differ from these.", "The remaining notes are on the crystal's structure and ground state.", "The crystal lies 25 meV per atom above another structure of this formula, one from our own calculations in space group Pmc2_1."]}, "run_times": {"this_property": ["r²SCAN single point with band energies, 7 runs (5 atoms, 128 k-points): from 6 s (bands at 1 k-point) to 20 s (bands at 320 k-points) on 4 vCPUs (AMD EPYC), summing to 95 s.", "BoltzTraP2, band interpolation and Boltzmann transport (5 atoms, 4 bands, 827 irreducible k-points): 51 s on 4 vCPUs (Intel Xeon).", "Together these used 9.7 vCPU-minutes."]}}